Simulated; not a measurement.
{"formula": "RuP4", "space_group": "P-1", "property": "relaxed structure and ground state", "method": {"name": "PBEsol", "program": "VASP 6.6.1", "in_general": "The crystal is relaxed with density functional theory in VASP, a plane-wave PAW code, using PBEsol, a GGA functional, with spin. DFT starts from a learned potential's guess (PET-MAD or PET-OMat) where that lies near the starting structure, and from the starting structure too where the guess goes far. A few collinear magnetic orders are tried wherever a moment survives, and the relaxation keeps the starting symmetry unless such an order lowers it. All this is at 0 K, for perfectly ordered crystals, without zero-point energy, spin–orbit coupling, a Hubbard U or long-range dispersion forces. VASP gives the energies, forces and stresses, and our own optimiser moves the atoms and the cell, with the stress corrected for the finite cutoff."}, "structure": {"cell": {"a": 4.697, "b": 7.13, "c": 7.507, "alpha": 111.22, "beta": 90.37, "gamma": 100.39}, "sites": [["Ru", "1a", 0, 0, 0], ["Ru", "2i", 0.0592, 0.6268, 0.3282], ["P", "2i", 0.1747, 0.162, 0.7856], ["P", "2i", 0.2029, 0.7035, 0.875], ["P", "2i", 0.2711, 0.4273, 0.452], ["P", "2i", 0.3398, 0.9131, 0.562], ["P", "2i", 0.3908, 0.1675, 0.2303], ["P", "2i", 0.401, 0.6319, 0.1003]], "relaxed_in": "PBEsol", "starting_structure": "a measured one from the Crystallography Open Database", "before_relaxation": {"space_group": "P-1", "cell": {"a": 4.713, "b": 7.145, "c": 7.519, "alpha": 111.08, "beta": 90.35, "gamma": 100.48}, "sites": [["Ru", "1a", 0, 0, 0], ["Ru", "2i", 0.0583, 0.6206, 0.3286], ["P", "2i", 0.178, 0.1622, 0.7852], ["P", "2i", 0.2048, 0.7039, 0.8751], ["P", "2i", 0.2729, 0.4271, 0.4511], ["P", "2i", 0.3405, 0.9144, 0.563], ["P", "2i", 0.3914, 0.1679, 0.2315], ["P", "2i", 0.4021, 0.6317, 0.099]]}}, "values": {"volume_Å3_per_atom": 15.32, "density_g_per_cm3": 4.88, "formation_energy_eV_per_atom": -0.527, "band_gap_eV": 1.04, "least_direct_gap_eV": 1.24, "magnetic_order": "none"}, "measured": ["Measured at an unlisted temperature: a = 4.713 Å, b = 7.145 Å, c = 7.519 Å, α = 111.08°, β = 90.35° and γ = 100.48° (Braun and Jeitschko, Zeitschrift für anorganische und allgemeine Chemie 445, 157, 1978; COD 1534314). The relaxed volume is 0.8% smaller. In the measured cell, the relaxed fractional coordinates put every atom within 0.05 Å of its measured place."], "notes_on_the_results": {"notes": ["Relaxed RuP₄: space group P-1, 15 atoms in the primitive cell, 15.32 Å³ per atom, 4.88 g/cm³", "Neighbours: Ru1 and Ru2 have 6 P at 2.31 to 2.39 Å [RuP₆ octahedron, angles 77 to 100°]. P1, P2 and P3 have 2 P at 2.16 to 2.24 Å and 2 Ru at 2.31 to 2.39 Å. P4, P5 and P6 have 3 P at 2.16 to 2.30 Å and 1 Ru at 2.32 to 2.36 Å. The shortest Ru–Ru distance is 3.64 Å.", "Formation energy: −0.527 eV per atom, from hcp Ru (space group P6_3/mmc) and black P (space group Cmce; measured enthalpies usually start from red P or else from white P, which lies higher).", "Magnetism: no moments survive from a start with parallel spins.", "Band gap (PBEsol): 1.04 eV, indirect, from a point near k = (−0.25, 0.38, 0.27) to a point near k = (−0.19, 0.06, 0.38). At their nearest, the two edges' k-points lie 0.29 Å⁻¹ apart. The least direct gap is 1.24 eV, at a point near k = (−0.22, 0.31, 0.22). Here k is in the reciprocal axes of the conventional cell."]}, "run_times": {"this_calculation": ["VASP, PBEsol single point, 2 runs (15 atoms): 27 s (24 k-points, spin-polarised, light settings) and 56 s (96 k-points) on 32 vCPUs (AMD EPYC).", "The learned potential PET-OMat, finite-difference Hessian to precondition DFT's relaxation, 2 runs (15 atoms): 12 to 16 s each on 4 vCPUs (AMD EPYC).", "VASP, PBEsol relaxation, 2 runs (15 atoms): 53 s (24 k-points, 4 steps) and 1.9 min (96 k-points, 3 steps) on 32 vCPUs.", "VASP, PBEsol single point with band energies (15 atoms, 45 k-points, bands at 315 k-points): 3.0 min on 32 vCPUs (AMD EPYC).", "Together these used 3.9 vCPU-hours."]}}